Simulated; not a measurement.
{"formula": "CsBiGeS4", "space_group": "P2_1/c", "property": "Bader charges", "method": {"name": "r²SCAN+rVV10, with Bader's analysis of the density", "program": "our DFT code", "known_error": "In our tests on over 100 crystals, our DFT code's and VASP's mean charges of an element differed by 0.01 e in the median, and by about 0.3 e at most, in perchlorates, where our DFT code's match a calculation with all the electrons."}, "notes": ["Sites are numbered by element in the order of the structure's list, and are given only where an element's atoms differ by 0.05 e or more.", "A Bader charge is not an oxidation state: in a salt it's usually smaller, and in an alloy it also counts how the atoms share the space.", "Our own script averages the atoms' charges, and gives any maximum of the density on a bond between two like atoms of a non-metal or metalloid to those atoms.", "The values leave out spin–orbit coupling.", "The remaining notes are on the crystal's structure and ground state.", "Without spin–orbit coupling, the gap in r²SCAN+rVV10 of a compound of Pb, Bi or Po can be far wider than the real one, as it is in PbTe and Bi₂Te₃.", "With spin–orbit coupling a gap in r²SCAN+rVV10 is usually too narrow, so it needn't be nearer the real one than the gap without."], "structure": {"cell": {"a": 6.543, "b": 6.847, "c": 18.995, "beta": 111.41}, "sites": [["Cs", "4e", 0.2103, 0.2523, 0.4667], ["Bi", "4e", 0.3166, 0.7054, 0.2766], ["Ge", "4e", 0.1228, 0.2267, 0.6621], ["S", "4e", 0.1471, 0.1689, 0.7806], ["S", "4e", 0.2267, 0.7547, 0.4096], ["S", "4e", 0.3127, 0.5157, 0.1402], ["S", "4e", 0.3007, 0.008, 0.1496]], "relaxed_in": "r²SCAN+rVV10", "starting_structure": "a measured one from the Crystallography Open Database"}, "values": {"mean_charges_e": {"Cs": 0.84, "Bi": 1.42, "Ge": 1.41, "S": -0.92}, "charges_of_unlike_sites_e": {"S1": -0.9, "S2": -0.96, "S3": -0.92, "S4": -0.89}, "mean_basin_volumes_Å3": {"Cs": 38.5, "Bi": 22.1, "Ge": 12.2, "S": 31.3}}, "ground_state": {"method": "r²SCAN+rVV10", "program": "our DFT code", "energy_above_hull_meV_per_atom": 0, "magnetic_order": "none"}, "run_times": {"this_property": ["Our DFT code, r²SCAN+rVV10 single point with Bader charges (28 atoms, 60 k-points): 32 s on 16 vCPUs (AMD EPYC)."]}}